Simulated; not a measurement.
{"formula": "Cs2Ru(NO)Cl5·2H2O", "space_group": "P2_1/c", "property": "electric field gradients and quadrupole couplings", "method": {"name": "r²SCAN", "program": "dft", "known_error": "In our tests on 74 crystals, 83 quadrupole couplings of various elements lay typically 10% from the measured ones, and within 25% four times in five, though small ones can be far off."}, "notes": ["The gradients are for atoms at rest. Vzz is the tensor's principal value of largest size. A coupling is the size of eQVzz/h, for the isotope's tabulated quadrupole moment Q (Stone, IAEA, INDC(NDS)-0833, 2021). A site's number counts its element's sites in the structure's order.", "Our tests had no ²H, and no ¹⁴N in a molecule. Where water or a CH₃, NH₃ or NH₄ group turns, a measured coupling is an average, and can be far smaller.", "The remaining notes are on the crystal's structure and ground state.", "The gap in r²SCAN is typically 20 to 30% too narrow, by our tests."], "caution": "Some of these results are doubtful; see the notes after them.", "values": {"sites": {"Cs1": {"Vzz_1e21_V_per_m2": -2.71, "asymmetry": 0.96, "isotope": "133Cs", "quadrupole_coupling_size_MHz": 0.225, "highest_NQR_line_MHz": 0.043}, "Cs2": {"Vzz_1e21_V_per_m2": -3.78, "asymmetry": 0.76, "isotope": "133Cs", "quadrupole_coupling_size_MHz": 0.313, "highest_NQR_line_MHz": 0.063}, "Ru": {"Vzz_1e21_V_per_m2": 7.29, "asymmetry": 0.04, "isotope": "101Ru", "quadrupole_coupling_size_MHz": 81.0, "highest_NQR_line_MHz": 24.3}, "O1": {"Vzz_1e21_V_per_m2": -15.3, "asymmetry": 0.36, "isotope": "17O", "quadrupole_coupling_size_MHz": 9.5, "highest_NQR_line_MHz": 2.78}, "O2": {"Vzz_1e21_V_per_m2": -15.2, "asymmetry": 0.78, "isotope": "17O", "quadrupole_coupling_size_MHz": 9.43, "highest_NQR_line_MHz": 2.59}, "O3": {"Vzz_1e21_V_per_m2": 8.41, "asymmetry": 0.12, "isotope": "17O", "quadrupole_coupling_size_MHz": 5.21, "highest_NQR_line_MHz": 1.56}, "N": {"Vzz_1e21_V_per_m2": -2.74, "asymmetry": 0.2, "isotope": "14N", "quadrupole_coupling_size_MHz": 1.35, "highest_NQR_line_MHz": 1.08}, "H1": {"Vzz_1e21_V_per_m2": 3.16, "asymmetry": 0.15, "isotope": "2H", "quadrupole_coupling_size_MHz": 0.218, "highest_NQR_line_MHz": 0.172}, "H2": {"Vzz_1e21_V_per_m2": 3.12, "asymmetry": 0.15, "isotope": "2H", "quadrupole_coupling_size_MHz": 0.215, "highest_NQR_line_MHz": 0.17}, "H3": {"Vzz_1e21_V_per_m2": 4.04, "asymmetry": 0.12, "isotope": "2H", "quadrupole_coupling_size_MHz": 0.279, "highest_NQR_line_MHz": 0.217}, "H4": {"Vzz_1e21_V_per_m2": 4.08, "asymmetry": 0.12, "isotope": "2H", "quadrupole_coupling_size_MHz": 0.282, "highest_NQR_line_MHz": 0.22}, "Cl1": {"Vzz_1e21_V_per_m2": -3.18, "asymmetry": 0.79, "Vzz_axis": "at 87° to the line to its nearest atom, an H", "isotope": "35Cl", "quadrupole_coupling_size_MHz": 6.29, "highest_NQR_line_MHz": 3.45}, "Cl2": {"Vzz_1e21_V_per_m2": 19.4, "asymmetry": 0.09, "Vzz_axis": "towards a neighbouring Ru", "isotope": "35Cl", "quadrupole_coupling_size_MHz": 38.3, "highest_NQR_line_MHz": 19.2}, "Cl3": {"Vzz_1e21_V_per_m2": 20.1, "asymmetry": 0.08, "Vzz_axis": "towards a neighbouring Ru", "isotope": "35Cl", "quadrupole_coupling_size_MHz": 39.6, "highest_NQR_line_MHz": 19.8}, "Cl4": {"Vzz_1e21_V_per_m2": 19.3, "asymmetry": 0.08, "Vzz_axis": "towards a neighbouring Ru", "isotope": "35Cl", "quadrupole_coupling_size_MHz": 38.1, "highest_NQR_line_MHz": 19.0}, "Cl5": {"Vzz_1e21_V_per_m2": 20.4, "asymmetry": 0.05, "Vzz_axis": "towards a neighbouring Ru", "isotope": "35Cl", "quadrupole_coupling_size_MHz": 40.3, "highest_NQR_line_MHz": 20.2}}}, "structure": {"cell": {"a": 11.91, "b": 7.057, "c": 16.197, "beta": 103.85}, "sites": [["Cs", "4e", 0.047, 0.0374, 0.3404], ["Cs", "4e", 0.3402, 0.6523, 0.4168], ["Ru", "4e", 0.2931, 0.1587, 0.5971], ["O", "4e", 0.1415, 0.1935, 0.0436], ["O", "4e", 0.2304, 0.656, 0.7478], ["O", "4e", 0.4929, 0.5614, 0.1698], ["N", "4e", 0.4134, 0.0286, 0.6409], ["H", "4e", 0.0898, 0.1429, 0.078], ["H", "4e", 0.1271, 0.1158, 0.9911], ["H", "4e", 0.2195, 0.7734, 0.1951], ["H", "4e", 0.2561, 0.533, 0.733], ["Cl", "4e", 0.0516, 0.5318, 0.3816], ["Cl", "4e", 0.1794, 0.6214, 0.0594], ["Cl", "4e", 0.2335, 0.1801, 0.7269], ["Cl", "4e", 0.3313, 0.1617, 0.4593], ["Cl", "4e", 0.3888, 0.0439, 0.1253]], "relaxed_in": "r²SCAN", "starting_structure": "a measured one from the Crystallography Open Database"}, "ground_state": {"method": "r²SCAN", "program": "dft", "energy_above_hull_meV_per_atom": 15, "magnetic_order": "none"}, "notes_on_the_results": {"notes": ["By Löwdin's projections, Cl2's p orbital along the axis of Vzz holds 1.60 electrons, and the two across it 1.90 each on average; Cl3's p orbital along the axis of Vzz holds 1.59 electrons, and the two across it 1.92 each on average; Cl5's p orbital along the axis of Vzz holds 1.60 electrons, and the two across it 1.92 each on average. These counts move charge from anions to cations, so they compare only between sites with like neighbours, and to about 0.03 electron. In our tests such counts followed large changes of a gradient, but not always those of about 10%.", "Where the asymmetry is near 1, Vzz's sign and axis say little."]}, "run_times": {"this_property": ["r²SCAN single point with electric field gradients (64 atoms, 36 k-points): 35 s on 16 vCPUs (AMD EPYC).", "r²SCAN single point (64 atoms, 36 k-points): 62 s on 16 vCPUs (AMD EPYC).", "Together these used 26 vCPU-minutes."]}}